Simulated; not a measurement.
{"formula": "SnVO2", "space_group": "R-3m", "property": "relaxed structure and formation energy", "method": {"name": "r²SCAN", "program": "dft", "known_error": "On oxides and halides in our tests, it missed measured formation enthalpies by 0.07 eV per atom and volumes by 1% on average. Its competing phases and elements may have used one too. Put on one zero, their energies agreed within 0.13 meV per atom in nine of ten, but about one magnetic run in fifty ended in another state."}, "notes": ["A learned potential took the relaxation's first steps, and DFT finished it. No distortion of lower symmetry was looked for, except any that an order of spins or orbitals brings, so the crystal may be unstable against one.", "The values with spin–orbit coupling rest on a further run, with no atom moved and the spins started along c. All the others leave it out.", "The hull is built from a list of measured and predicted phases of these elements, in the same method. Most of those were relaxed by a learned potential and then loosely by DFT, which in a few left the potential's cell as it was.", "In our tests the cohesive energies of 22 transition metals missed by 0.4 eV per atom on average, and a compound carries its elements' errors in proportion.", "The states at the Fermi level are averaged over about 0.1 eV.", "The formation energy is relative to grey Sn, bcc V and O₂ molecules.", "Our list of phases has no other structure of this formula, so none was compared.", "Without a U, r²SCAN can turn an insulating oxide or halide with moments into a metal.", "r²SCAN can give a metal moments that are too large, or that the real one lacks, and can choose the wrong order."], "caution": "Some of these results are doubtful; see the notes after them.", "values": {"formation_energy_eV_per_atom": -1.882, "energy_above_hull_meV_per_atom": 133, "cohesive_energy_eV_per_atom": 5.29, "band_gap_eV": 0.0, "states_at_fermi_level_per_eV_per_atom": 0.19, "unenhanced_sommerfeld_coefficient_mJ_per_K2_per_mol_of_atoms": 0.46, "density_g_per_cm3": 6.19, "volume_Å3_per_atom": 13.53, "magnetic_order": "antiferromagnetic", "kind_of_order_is_decided_in_this_method": false, "net_moment_μB_per_formula_unit": 0.0, "formation_energy_with_spin_orbit_eV_per_atom": -1.874, "band_gap_with_spin_orbit_eV": 0.0, "states_at_fermi_level_with_spin_orbit_per_eV_per_atom": 0.23, "dimensions_of_bonding": 3, "is_polar": false, "nearest_neighbours_Å": {"V–O": 2.04, "Sn–O": 2.29}, "neighbours": {"Sn": "2 O at 2.29 Å (180° apart) and 6 Sn at 3.07 Å", "V": "6 O at 2.04 Å [VO₆ octahedron, angles 82 to 98°]", "O": "3 V at 2.04 Å and 1 Sn at 2.29 Å"}, "shortest_distances_of_other_pairs_Å": {"V–V": 3.07, "Sn–V": 3.75}, "lowest_mixture_of_other_formulas": [{"formula": "V3O5", "space_group": "C2/c", "share_of_atoms": 0.667, "formation_energy_eV_per_atom": -2.672, "structure_is_from": "the Materials Project"}, {"formula": "Sn", "share_of_atoms": 0.208}, {"formula": "SnO2", "space_group": "P4_2/mnm", "share_of_atoms": 0.125, "formation_energy_eV_per_atom": -1.869, "structure_is_from": "the Materials Project"}], "energy_above_that_mixture_meV_per_atom": 133}, "structure": {"cell": {"a": 3.074, "c": 19.841}, "sites": [["Sn", "3a", 0, 0, 0], ["V", "3b", 0, 0, 0.5], ["O", "6c", 0, 0, 0.1157]], "relaxed_in": "r²SCAN", "before_relaxation": {"source": "a calculated one from the Alexandria database", "space_group": "R-3m", "cell": {"a": 3.134, "c": 20.155}, "sites": [["Sn", "3a", 0, 0, 0], ["V", "3b", 0, 0, 0.5], ["O", "6c", 0, 0, 0.1158]]}}, "notes_on_the_results": {"notes": ["The magnetic order is undecided, since the lowest states are too close to rank with confidence.", "In its magnetic order, a distortion strains the crystal by up to 2.0% and shifts atoms by up to 0.02 Å, which is averaged out in the structure that is given. Before that averaging, V has 6 O (4 at 2.02 and 2 at 2.10 Å).", "Its electrons could fill whole bands, but these overlap the next by at least 1.14 eV."]}, "run_times": {"relaxation_and_ground_state": ["The learned potential PET-OMat, first guess at the structure, which DFT may not use (4 atoms): 7 s on 4 vCPUs (AMD EPYC).", "r²SCAN single point, 7 runs: from 4 s (4 atoms, 200 k-points, spin-polarised) to 8 s (8 atoms, 289 k-points, spin-polarised, light settings) on 4 vCPUs, summing to 44 s.", "r²SCAN single point, 10 runs (spin-polarised): from 7 s (8 atoms, 392 k-points, light settings) to 83 s (16 atoms, 1,568 k-points) on 16 vCPUs, summing to 4.6 min.", "r²SCAN relaxation, 2 runs (spin-polarised): 9 s (4 atoms, 722 k-points, 6 steps) and 2.0 min (16 atoms, 192 k-points, 11 steps) on 4 vCPUs.", "r²SCAN relaxation, 9 runs (spin-polarised): from 9 s (4 atoms, 4,624 k-points, 4 steps) to 1.8 min (8 atoms, 3,136 k-points, 6 steps) on 16 vCPUs (AMD EPYC), summing to 6.5 min.", "r²SCAN single point with band energies (8 atoms, 3,136 k-points, bands at 548 k-points, spin-polarised): 42 s on 16 vCPUs (AMD EPYC).", "r²SCAN single point with density of states (8 atoms, 180 k-points, 1,440-point k-mesh for the density of states, spin-polarised): 10 s on 16 vCPUs (AMD EPYC).", "r²SCAN+SOC single point with density of states (8 atoms, 180 k-points, 1,440-point k-mesh for the density of states): 91 s on 16 vCPUs (AMD EPYC).", "Together these used 3.8 vCPU-hours."]}}